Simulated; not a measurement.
{"formula": "LiMn3S4F2", "space_group": "P-3m1", "property": "plasma frequency and Fermi velocity", "method": {"name": "r²SCAN+rVV10", "program": "The DFT code and BoltzTraP2 26.3.1", "known_error": "In our tests on 28 metals, its plasma frequencies missed the measured ones by 13% in the median and were mostly too high, most of all in the magnets Fe and FeSn, at 1.7 and 2.6 times the measured."}, "notes": ["BoltzTraP2 interpolated the bands from 422 irreducible k-points. The sums over the Fermi surface are at 300 K, without spin–orbit coupling. The plasma frequency is Drude's, unscreened. All electrons are taken to have one mean free path λ, which isn't calculated. Correlations that make electrons heavier are left out.", "These are the figures of the magnetic order that is given, and can change much with that order.", "The remaining notes are on the crystal's structure and ground state.", "Without a U, r²SCAN+rVV10 can turn an insulating sulfide or selenide with moments into a metal, as r²SCAN did GaV₄S₈ in our tests, though most such metals had no gap in HSE06 either.", "r²SCAN+rVV10 can give a metal moments that are too large, or that the real one lacks, and can choose the wrong order."], "caution": "Some of these results are doubtful; see the notes after them.", "structure": {"cell": {"a": 3.396, "c": 15.837}, "sites": [["Li", "1a", 0, 0, 0], ["Mn", "1b", 0, 0, 0.5], ["Mn", "2c", 0, 0, 0.197], ["S", "2d", "1/3", "2/3", 0.1055], ["S", "2d", "1/3", "2/3", 0.4185], ["F", "2d", "1/3", "2/3", 0.7438]], "relaxed_in": "r²SCAN+rVV10", "starting_structure": "a calculated one, made by putting other elements into a structure from the Materials Project or the Crystallography Open Database and relaxing it with the learned potential PET-OMat"}, "values": {"plasma_frequency_eV": 2.11, "rms_fermi_velocity_1e5_m_per_s": 3.54, "resistivity_times_mean_free_path_1e-16_ohm_m2": 46.1, "lowest_plasma_frequency_eV": 0.08, "highest_plasma_frequency_eV": 2.58, "resistivity_times_mean_free_path_along_best_axis_1e-16_ohm_m2": 30.8, "resistivity_times_mean_free_path_along_worst_axis_1e-16_ohm_m2": null, "spin_polarisation_of_current_percent": 100}, "ground_state": {"method": "r²SCAN+rVV10", "program": "dft", "energy_above_hull_meV_per_atom": 176, "magnetic_order": "ferromagnetic", "kind_of_order_is_decided_in_this_method": false}, "notes_on_the_results": {"notes": ["The plasma frequency is 2.58 eV in the ab plane and 0.08 along c, with a root mean square of 2.11.", "The resistivity times λ is 30.8 × 10⁻¹⁶ Ω m² in the ab plane and 26000 along c, with a harmonic mean of 46.1. A product of over 999 isn't given as a value, since it is only rough, and the k-mesh's noise can make it far too low.", "The mean plasma frequency is 2.11 eV for the majority spin and 0.01 eV for the minority spin, which add in squares. In these sums the two spins have 0.21 and 0.00 states per eV and atom. With one relaxation time, the current's spin polarisation is 100%, in favour of the majority spin.", "A plasma frequency under 0.2 eV may be mostly the k-mesh's noise.", "The remaining notes are on the crystal's structure and ground state.", "The crystal's relaxation moved far from the starting structure.", "The magnetic order is undecided, since the lowest states are too close to rank with confidence.", "The Mn ions lie on a symmetry axis and, by a rough count from the net moment, may have their d level partly filled, and no run started from a Jahn–Teller distortion that alternates from ion to ion. So r²SCAN+rVV10 could have missed a gap that needs such a distortion, or an order of the orbitals or charges."]}, "run_times": {"this_property": ["r²SCAN+rVV10 single point with band energies, 5 runs (10 atoms, 900 k-points, spin-polarised): from 12 s (bands at 180 k-points) to 25 s (bands at 422 k-points) on 16 vCPUs, summing to 98 s.", "BoltzTraP2, band interpolation and Boltzmann transport, 3 runs (10 atoms): from 3 s (8 bands, 62 irreducible k-points) to 6 s (8 bands, 422 irreducible k-points) on 4 vCPUs (AMD EPYC), summing to 13 s.", "Together these used 27 vCPU-minutes."]}}